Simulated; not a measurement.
{"formula": "RbPd2Se3", "space_group": "R-3m", "property": "electric field gradients and quadrupole couplings", "method": {"name": "r²SCAN+rVV10", "program": "dft", "known_error": "In our tests on 74 crystals, 83 quadrupole couplings of various elements lay typically 10% from the measured ones, and within 25% four times in five, though small ones can be far off."}, "notes": ["The gradients are for atoms at rest. Vzz is the tensor's principal value of largest size. A coupling is the size of eQVzz/h, for the isotope's tabulated quadrupole moment Q (Stone, IAEA, INDC(NDS)-0833, 2021). A site's number counts its element's sites in the structure's order."], "caution": "Some of these results are doubtful; see the notes after them.", "values": {"sites": {"Rb": {"Vzz_1e21_V_per_m2": -3.06, "asymmetry": 0.0, "Vzz_axis": "along c", "isotope": "87Rb", "quadrupole_coupling_size_MHz": 9.88, "highest_NQR_line_MHz": 4.94}, "Pd1": {"Vzz_1e21_V_per_m2": null}, "Pd2": {"Vzz_1e21_V_per_m2": null}, "Se": {"Vzz_1e21_V_per_m2": -7.65, "asymmetry": 0.68}}}, "structure": {"cell": {"a": 7.301, "c": 20.203}, "sites": [["Rb", "6c", 0, 0, 0.2001], ["Pd", "3a", 0, 0, 0], ["Pd", "9e", 0.5, 0, 0], ["Se", "18h", 0.1628, 0.8372, 0.6024]], "relaxed_in": "r²SCAN+rVV10", "starting_structure": "a calculated one from the Open Quantum Materials Database"}, "ground_state": {"method": "r²SCAN+rVV10", "program": "dft", "energy_above_hull_meV_per_atom": 0, "magnetic_order": "none"}, "notes_on_the_results": {"notes": ["In 10²¹ V/m², Vzz comes out as +2.6 (asymmetry 0.00) at Pd1 and −1.4 (asymmetry 0.66) at Pd2. That isn't given as a value, since it's what is left of large parts that cancel, on which our codes have disagreed.", "The remaining notes are on the crystal's structure and ground state.", "At its size, the gap in r²SCAN+rVV10 is typically 20 to 40% too narrow, by our tests, and can be under half the real one."]}, "run_times": {"this_property": ["r²SCAN+rVV10 single point with electric field gradients (12 atoms, 5×5×5 k-mesh): 36 s on 4 vCPUs (Intel Xeon)."]}}